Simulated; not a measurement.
{"formula": "Cr3FeNi12", "space_group": "P4/mmm", "property": "magnetocrystalline anisotropy and orbital moments", "method": {"name": "r²SCAN with spin–orbit coupling, in the projected form, by second variation, summed by tetrahedra", "program": "dft", "known_error": "On 20 ferromagnetic metals in our tests, given their measured structures and orders, it had the measured easy direction for 16 and the anisotropy constant within a factor of two for 10, but another order can reverse its sign. r²SCAN has no unique form for spins that can tilt. On 60 random magnets with small cells, in the DFT code but with smearing, older PAW data and coarser k-meshes, the spin–orbit part in its multicollinear form, which we trust less, differed from the projected form's by a median of 21%, and had the other sign for 6. In the projected form, second variation came within 10% of self-consistent runs for 56 of the 58 of those that had both."}, "notes": ["The anisotropy field is 2K/M, the magnetic hardness is √(K/μ₀M²), and the bound on the energy product is for a coercivity as large as that field.", "The anisotropy is for 0 K, and includes the dipolar energy. We haven't tested the orbital moments against measurements.", "An element's sites are numbered as they come in the structure.", "The remaining notes are on the crystal's structure and ground state.", "r²SCAN puts the magnetic metals Cr, Fe and Co too low in energy beside many of their compounds, so one that has been made can seem unstable, most of all where that element is among its competing phases.", "r²SCAN can give a metal moments that are too large, or that the real one lacks, and can choose the wrong order."], "values": {"anisotropy_constant_MJ_per_m3": 0.17, "anisotropy_energy_meV_per_magnetic_atom": 0.02, "easy_axis": "c", "direction_is_clear_of_the_k_point_error": true, "anisotropy_field_T": 0.42, "magnetic_hardness_parameter": 0.46, "bound_on_the_energy_product_kJ_per_m3": 194, "spin_magnetisation_T": 1.0, "orbital_moments_μB": {"spins along c": {"Cr1": 0.008, "Cr2": 0.007, "Fe": 0.051, "Ni1": 0.016, "Ni2": 0.042, "Ni3": 0.005, "Ni4": -0.011, "Ni5": 0.032}, "spins along a": {"Cr1": 0.009, "Cr2": 0.007, "Fe": 0.048, "Ni1": 0.016, "Ni2": 0.041, "Ni3": 0.011, "Ni4": -0.012, "Ni5": 0.033}}}, "structure": {"cell": {"a": 3.525, "c": 14.114}, "sites": [["Cr", "1a", 0, 0, 0], ["Cr", "2g", 0, 0, 0.2491], ["Fe", "1b", 0, 0, 0.5], ["Ni", "1c", 0.5, 0.5, 0], ["Ni", "1d", 0.5, 0.5, 0.5], ["Ni", "2h", 0.5, 0.5, 0.251], ["Ni", "4i", 0, 0.5, 0.1255], ["Ni", "4i", 0, 0.5, 0.3771]], "relaxed_in": "r²SCAN", "starting_structure": "a calculated one from the Alexandria database"}, "ground_state": {"method": "r²SCAN", "program": "dft", "energy_above_hull_meV_per_atom": 23, "magnetic_order": "ferromagnetic"}, "notes_on_the_results": {"notes": ["Spin–orbit coupling is added to the collinear state by second variation. In r²SCAN the spin moments within atomic spheres are Cr1 2.58, Cr2 2.53, Fe 3.20, Ni2 0.79, Ni3 0.36, Ni4 0.05, Ni5 0.66 μB. The magnetic atoms are taken to be those of Cr1, Cr2, Fe, Ni2 and Ni5.", "The easy axis is c. Spins at right angles to it, along a, cost 0.0204 meV per magnetic atom more, so K = 0.167 MJ/m³, to within about 0.068 from the k-points and how they are summed.", "In meV per magnetic atom, the energy along a less that along c is made of +0.0145 from spin–orbit coupling in second variation with smearing, +0.0093 from removing the smearing and −0.0034 from the dipolar fields between the atoms (without a sample's shape). Half the change in each element's spin–orbit energy is Cr −0.0029, Fe +0.0013, Ni +0.0161. That splits what two elements cause together equally between them, and would add up to the first part if second order were exact. The shares leave out what removing the smearing adds, so they are at best a rough guide to which element causes the anisotropy.", "Orbital moments are means over a site's atoms, projected on orthogonalised (Löwdin) atomic orbitals, in second variation, and positive where parallel to the atom's spin.", "The dipolar part is summed over the spin density of the run without spin–orbit coupling. It leaves out each atom's field on itself, taking an atom to be all the points that lie nearest to it. With touching spheres as the atoms, it would be −0.0033 meV per magnetic atom, in place of −0.0034.", "In its projected form, r²SCAN sees the spin density only along the direction that is being tested, so a tilt of the spins away from that direction has no exchange field.", "The finest k-mesh has 2,904 points. The directions' energies are summed on it by tetrahedra, which have no smearing but converge more slowly with the k-mesh. The density, the spin and orbital moments and the elements' shares have a Gaussian smearing of 0.1 eV. The PAW data and the cutoff, of 561 eV, are the defaults of the DFT code."]}, "run_times": {"this_property": ["r²SCAN single point (16 atoms, 363 k-points, spin-polarised): 81 s on 8 vCPUs (Intel Xeon).", "NumPy and SciPy, dipolar sum over the spin density: 10 s on 8 vCPUs (Intel Xeon).", "r²SCAN single point with force-theorem magnetic anisotropy, continued from the converged state (16 atoms, 363 k-points, 2,904-point k-mesh for the non-self-consistent bands, spin-polarised): 12 min on 8 vCPUs (Intel Xeon).", "Together these used 1.8 vCPU-hours."]}}